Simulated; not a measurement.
{"formula": "Cu2SiSe3", "space_group": "Cc", "property": "point defect", "of": {"defect": "Mg on Cu's site", "site": ["Cu", "4a", 0, 0.0867, 0]}, "method": {"name": "HSE06 supercell at one k-point, with the atoms held where r²SCAN left them after a search in PBEsol, and corrected for its size", "program": "VASP 6.6.1, with our DFT code for the band gap and the permittivities, and pydefect 0.10.1 for the correction", "known_error": "Twenty donors' levels were 0.13 eV from measured ones on average, but the eight deeper than 0.1 eV were 0.3 off and the worst 1.2."}, "notes": ["Charges from +1 to −1 were calculated, in a supercell of 48 atoms whose images lie 10.2 Å apart. There, at one mean-value k-point, away from Γ, VASP relaxed nine defect structures with PBEsol, and then, with r²SCAN, the best at each charge that the defect held. A relaxation stops, often at its first step in the second functional, once it is predicted to gain under 4 meV more in the first or 8 meV in the second, and that gain is counted. One that runs out of steps may have up to 50 meV left. The size correction (after Kumagai and Oba) uses a static permittivity of 11.2 to 13.8 by axis. Of two sites it is on the one that is lowest at a charge of +1, by 0.03 eV in PBEsol. Its other charges were started only there, and on another site its levels may differ.", "A DX centre isn't ruled out, since the search has missed that deep state of charge −1 in other such donors. Only the nearest neighbours are listed, so longer bonds may be left out.", "A shallow level's depth isn't the hybrid's own, since the model takes its mass and permittivity from the study in r²SCAN.", "The remaining notes are on the crystal's structure and ground state.", "r²SCAN puts Cu's and Ag's filled d levels too high, so such a compound's gap is typically 0.6 to 1.1 eV too narrow, and can close."], "caution": "Some of these results are doubtful; see the notes after them.", "values": {"host_band_gap_eV": 1.4, "stable_charges": [1, 0], "transition_levels": [{"charges": "+1/0", "above_valence_band_eV": 1.38, "below_conduction_band_eV": 0.01, "kind": "shallow donor"}]}, "structure": {"cell": {"a": 6.676, "b": 11.727, "c": 6.681, "beta": 108.48}, "sites": [["Cu", "4a", 0, 0.0867, 0], ["Cu", "4a", 0.0088, 0.2548, 0.5013], ["Si", "4a", 0.0262, 0.4151, 0.0227], ["Se", "4a", 0.3828, 0.4152, 0.1217], ["Se", "4a", 0.3876, 0.0786, 0.143], ["Se", "4a", 0.3875, 0.2418, 0.6251]], "relaxed_in": "r²SCAN", "starting_structure": "a calculated one from the Materials Project"}, "ground_state": {"method": "r²SCAN", "program": "our DFT code", "energy_above_hull_meV_per_atom": 19, "magnetic_order": "none"}, "notes_on_the_results": {"notes": ["VASP then ran HSE06 on three of the defect's structures and on the perfect cell, with the atoms held. Those are the states that were stable in r²SCAN or might become so, and the hybrid hasn't tested any other charge. The valence-band top is the perfect cell's highest level, moved by r²SCAN's step from its k-point to the true top, and the gap of 1.4 eV is HSE06's by our DFT code.", "As the Fermi level rises through the gap, the defect's charge goes from +1 to 0. (+1/0) is shallow: no deeper state of its electron was found, and a hydrogen-like model with a calculated band mass of 0.15 free-electron masses binds it by roughly 0.014 eV. No negative state was found to be stable in the gap (though the crossing (+1/−1) lies only 0.10 eV inside the conduction band).", "Counting from the valence-band top, the study from r²SCAN's energies, in the same gap, has (+1/0) shallow, about 0.014 eV from the conduction-band bottom by a hydrogen-like model.", "At a charge of +1, it has 4 Se at 2.50 to 2.59 Å, where Cu had 4 Se at 2.39 to 2.46 Å.", "In HSE06 some of the charge is in a band at a charge of 0, so that state is left out.", "These further numbers aren't settled. A state at a charge of 0 isn't counted, since some of the charge is in a band. If it is counted, then by HSE06's own states, at +1, 0 and −1, (+1/0) lies 0.25 eV inside the conduction band. The energy of so spread an electron depends on the cell. At its one k-point, the perfect crystal's lowest empty level lies 0.53 eV above the conduction-band bottom, and the electron gains up to 0.13 eV by exchange with itself."]}, "run_times": {"this_property": ["Our DFT code, r²SCAN single point (12 atoms, 36 k-points): 16 s on 4 vCPUs (AMD EPYC).", "Our DFT code, HSE06 single point with band energies (12 atoms, 4×4×4 k-mesh, bands at 1 k-point): 2.0 min on 16 vCPUs (AMD EPYC).", "Our DFT code, r²SCAN single point with band energies (12 atoms, 80 k-points, bands at 4 k-points): 26 s on 4 vCPUs (AMD EPYC).", "Our DFT code, r²SCAN DFPT Γ-point phonons, permittivity and Born charges with their ground state (12 atoms, 180 k-points, 180-point k-mesh for the density and further k-points of its own for the field's response): 3.1 min on 16 vCPUs (AMD EPYC).", "pydefect, finite-size charge corrections, 14 runs: 2 to 3 s each on 4 vCPUs (AMD EPYC), summing to 29 s.", "Its runs, timed or not, include those on the perfect crystal, and the semilocal search for the defect's structures."]}}